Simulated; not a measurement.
{"formula": "Li4V3(CO3)6", "space_group": "P-1", "property": "magnetic ground state among collinear orders", "method": {"name": "r²SCAN+U (U = 1 eV on V)", "program": "dft", "known_error": "On oxides and halides with a U in our tests, it told rightly whether a magnet has a net moment or is an antiferromagnet in 158 of 184, missed measured ordered moments by 0.3 μB on average, and gave an order to 10 of 11 that really have none. Its competing phases and elements may have used any of our builds. Put on one zero, their energies agreed within 0.13 meV per atom in nine of ten, but about one magnetic run in fifty ended in another state."}, "notes": ["The moments are spins alone, and a site's is that within a sphere whose radius is about 0.4 of its atom's shortest bond.", "A label such as V1 counts that element's sites, in the structure's order.", "The polarisation is averaged over about 0.1 eV."], "caution": "Some of these results are doubtful; see the notes after them.", "values": {"magnetic_order": "ferromagnetic", "kind_of_order_is_decided_in_this_method": false, "net_moment_μB_per_formula_unit": 7.0, "magnetisation_T": 0.27, "site_moments_μB": {"V1": 1.62, "V2": 1.9}, "spin_polarisation_at_fermi_level_percent": 100, "whole_band_gap_of_the_insulating_spin_eV": 4.26, "list_of_orders": [{"order": "parallel spins", "energy_meV_per_magnetic_atom": 0}, {"order": "spins opposed in none of the V1–V2 pairs at 4.73 Å, all of the V1–V1 pairs at 5.52 Å and all of the V1–V2 pairs at 6.58 Å", "energy_meV_per_magnetic_atom": 0.6}, {"order": "spins opposed in half of the V1–V2 pairs at 4.73 Å, none of the V1–V1 pairs at 5.52 Å and none of the V1–V2 pairs at 6.58 Å", "energy_meV_per_magnetic_atom": 2.9}, {"order": "spins opposed in all of the V1–V2 pairs at 4.73 Å, all of the V1–V1 pairs at 5.52 Å and none of the V1–V2 pairs at 6.58 Å", "energy_meV_per_magnetic_atom": 6.2}]}, "structure": {"cell": {"a": 4.741, "b": 5.521, "c": 13.349, "alpha": 109.69, "beta": 92.38, "gamma": 109.68}, "sites": [["Li", "2i", 0.2806, 0.4985, 0.8852], ["Li", "2i", 0.3271, 0.7758, 0.4249], ["V", "1a", 0, 0, 0], ["V", "2i", 0.3417, 0.6983, 0.6692], ["C", "2i", 0.1394, 0.2131, 0.4511], ["C", "2i", 0.1936, 0.4248, 0.2185], ["C", "2i", 0.4629, 0.8694, 0.1064], ["O", "2i", 0.0849, 0.3325, 0.5452], ["O", "2i", 0.0717, 0.5682, 0.7759], ["O", "2i", 0.051, 0.8686, 0.6333], ["O", "2i", 0.2667, 0.7907, 0.0203], ["O", "2i", 0.2764, 0.156, 0.9056], ["O", "2i", 0.2735, 0.3387, 0.1255], ["O", "2i", 0.3973, 0.1745, 0.4446], ["O", "2i", 0.4002, -0.0386, 0.1994], ["O", "2i", 0.3862, 0.5075, 0.3043]], "relaxed_in": "r²SCAN+U (U = 1 eV on V)", "starting_structure": "a calculated one from the Materials Project"}, "ground_state": {"method": "r²SCAN+U", "program": "dft", "energy_above_hull_meV_per_atom": 36}, "notes_on_the_results": {"notes": ["By their coarse meshes of k-points, the list's energies can be several meV off.", "The crystal's relaxation moved far from the starting structure.", "The magnetic order is undecided, since the lowest states are too close to rank with confidence. The values are for one of them.", "This is the lowest state found from 24 collinear starts. The list's distances and energies, per V, are from rougher runs with fewer k-points, on the structure relaxed from parallel spins. The list leaves out further states, from +3.3 up.", "The electrons with a U may settle in several states, and this is the lowest that a search found in this cell.", "The ground state's Fermi level lies about 0.2 eV above a gap of about 0.7 eV, with 1 electron between them for every 31 atoms, and about 0.3 eV below a gap of about 1.3 eV, with 2 holes between them for every 31 atoms. It is a half-metal, with its gap in the minority spin.", "The crystal comes out as a metal with its U, which suits insulators: a U favours moments, and an order of charges or orbitals that would open a gap can be missed."]}}